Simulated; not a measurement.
{"step": "TiF2* → TiF* + F*", "face": "Ti₅Si₃(0001)", "about": "Part of a network of reactions for the thermal atomic layer deposition of Ti5Si3 on itself. The slab was cut from the crystal at rev-vdW-DF2's lattice (a = 7.444, c = 5.105 Å), and is 7.7 Å thick, with its lowest 53% of atoms held and Si and Ti outermost. In rev-vdW-DF2 it had the lowest surface energy of 13 endings of 3 low-index faces that aren't polar, each in its smallest cell, at chemical potentials midway between those of the film's equilibria with its two neighbouring solids. It's a magnet in rev-vdW-DF2, with up to 0.3 μB on an atom, and the learned potentials that proposed its structures take no spin. In rev-vdW-DF2's tests of this slab with Cl, CO and an adatom, a finer k-mesh than the energies' moved an energy of adsorption by up to 0.005 eV (0.2%), and more held layers by 0.08 eV (3.8%), where the percentages are of those energies' mean size. The moments lie in the slab's held underside, and the calculated crystal has none. They vary by a few μB a cell with the method and the k-mesh, at little cost in energy. r²SCAN+rVV10 would make the clean slab a stronger magnet, and 10 meV an atom lower than without spin, but that state isn't used.", "method": "Plane-wave PAW DFT in our DFT code. rev-vdW-DF2 made the structures and vibrations, from starts that learned potentials proposed, and r²SCAN+rVV10, optB88-vdW and RPBE are single points on those structures. optB88-vdW is close kin to rev-vdW-DF2, so their agreement shows little, and RPBE has no dispersion, so it binds large fragments too weakly. A star marks what is adsorbed. Each fragment is alone in its cell on a clean face, where a film that grows is crowded and rough. Energies are electronic, with no zero-point energy unless they say so. The slab is Ti54Si36, with its lowest 48 atoms held, in a cell of 1.44 nm² by 25 Å, with a dipole correction. Its k-mesh is 2×2 shifted for structures and 3×3 shifted for energies, which are extrapolated from a Gaussian smearing of 0.2 eV. Each energy had a search for lower electronic states. rev-vdW-DF2's also tested for a magnet, and the other methods have spin only where it found one. Wavenumbers are with the slab held still, so by the reduced mass the stretch of a bond to one of its atoms is too low, by up to about half where that atom is much the lighter. Reactants and products are each at their lowest found, and apart, from runs that aren't among those timed here. Atoms count as bonded within 1.22 times the sum of their covalent radii plus 0.1 Å, and hollows of different stacking aren't told apart.", "search": "The learned potential PET-MAD began 18 scans and 40 guesses with the bonds half made, and refined the lowest, which it also tried at 24 other places. Another learned potential climbed from 32 copies of the lowest tops. DFT tried 3 of the lowest paths, and a lower one may exist. Moves between sites and conformers are taken to be faster than the step. One calculator jumped between all these structures, which is the likely cause of any warning on its trajectory's energy.", "known_errors": ["Against 15 barriers of small molecules on Ru, Rh, Ir and NiAl, derived from measurements (three are those of functionals that match molecular beams, one of them RPBE), the mean absolute error was 0.41 eV (46% of the mean size) in rev-vdW-DF2, 0.50 (55%) in r²SCAN+rVV10, 0.35 (39%) in optB88-vdW and 0.16 (18%) in RPBE. On average rev-vdW-DF2 put the 7 from the gas 0.56 eV (77%) too low, the 5 splittings on the surface 0.29 eV (31%) too low and the 3 recombinations 0.28 eV (22%) too high. In rev-vdW-DF2, 29 differences between them of over 0.2 eV (0.87 on average) were 58% off, and 86% had the right sign. So rev-vdW-DF2 missed our pass mark (0.2 eV and 25%, with differences under 50% off and 85% right in sign). RPBE met it. Trends between faces are barely tested. No measured case had a halogen, a precursor or a large ligand, or was on Mo or a silicide.", "In all 26 whole reactions that were checked against tabulated enthalpies (of metal halides, carbonyls and RuO₄), all four methods put the way from the gaseous precursor to the film too far uphill, by a mean 1.6 to 1.9 eV a molecule (47% to 57% of the mean size). Their spread doesn't show this error, and how it's shared among the steps is unknown.", "A random 162 steps were searched again on PET-MAD alone, about three times as hard and from another seed. In rev-vdW-DF2 its top was over 0.1 eV lower (about 14% of a typical barrier) in 24, and that much higher in 11. Only 10 of the lower ones were converged saddles that lead to the products, and those were at most 0.5 eV lower.", "As a test of the program alone, VASP made r²SCAN+rVV10 single points on the same structures for 1099 steps of smaller fragments without spin. Its barriers differed from our DFT code's by a mean 0.004 eV (0.6% of their mean size), and by at most 0.03."], "outcome": "The top is a saddle that was converged on DFT's forces, with a negative curvature along its mode. DFT relaxations from its two sides gave the structures before and after it. Those could stop at 0.05 eV/Å, so either may be a shelf and no true minimum.", "top_above_the_reactants_eV": {"rev-vdW-DF2": 0.7, "r²SCAN+rVV10": 0.78, "optB88-vdW": 0.7, "RPBE": 0.62, "range": "0.16 eV, 23% of their mean size (0.08 eV without RPBE)"}, "reaction_energy_eV": {"rev-vdW-DF2": -0.31, "r²SCAN+rVV10": -0.31, "optB88-vdW": -0.29, "RPBE": -0.18, "range": "0.13 eV, 48% of their mean size (0.02 eV without RPBE)", "signs": "agree"}, "rates": {"about": "By transition-state theory, at kT/h over the highest in free energy of the top and the two sides, with no tunnelling, diffusion or count of equivalent paths. Where two fragments meet, a constant is per site, and is to be multiplied by both coverages. The adsorbate's atoms vibrate harmonically on a rigid slab, with imaginary modes and those under 50 cm⁻¹ raised to that, which understates the entropy of what is loosely bound.", "°C": [200, 300, 400], "forward": {"rev-vdW-DF2_zero_point_change_to_the_top_eV": -0.02, "rev-vdW-DF2_prefactor_over_the_top_at_300_°C_per_s": "6.8e+12", "log10_rate_constant_per_s": {"rev-vdW-DF2": [5.6, 6.9, 7.8], "r²SCAN+rVV10": [4.6, 6.1, 7.1], "optB88-vdW": [5.5, 6.8, 7.7], "RPBE": [6.3, 7.5, 8.3], "range": [1.7, 1.4, 1.2], "range_without_RPBE": [1.0, 0.8, 0.7]}}, "backward": {"rev-vdW-DF2_zero_point_change_to_the_top_eV": -0.02, "rev-vdW-DF2_prefactor_over_the_top_at_300_°C_per_s": "9.2e+12", "log10_rate_constant_per_s": {"rev-vdW-DF2": [2.4, 4.3, 5.6], "r²SCAN+rVV10": [1.5, 3.5, 5.0], "optB88-vdW": [2.5, 4.4, 5.7], "RPBE": [4.5, 6.0, 7.1], "range": [3.0, 2.5, 2.1], "range_without_RPBE": [1.0, 0.9, 0.7]}}}, "in_rev-vdW-DF2": {"apart": {"TiF2*": "Ti to 3 Si and 3 Ti; F to 1 Ti (×2)", "TiF*": "Ti to 3 Si and 4 Ti; F to 1 Ti", "F*": "F to 3 Ti"}, "along_the_path": {"before": {"eV_against_the_top_on_the_structures_mesh": -0.7, "parting_Ti1–F3_Å": 1.96, "bonded": "Ti to 3 Si and 3 Ti; F to 1 Ti (×2)"}, "top": {"eV_against_the_top_on_the_structures_mesh": 0.0, "parting_Ti1–F3_Å": 3.45, "bonded": "Ti to 3 Si and 4 Ti; F to 1 Ti (×2)"}, "after": {"eV_against_the_top_on_the_structures_mesh": -0.99, "parting_Ti1–F3_Å": 4.32, "bonded": "Ti to 3 Si and 4 Ti; F to 1 Ti; F to 3 Ti"}}, "at_the_top": {"bonds_to_the_slab_Å": {"Ti1–Ti(s)": [2.51, 2.86, 3.11, 3.28], "Ti1–Si(s)": [2.61, 2.64, 2.67], "F2–Ti(s)": [2.02], "F3–Ti(s)": [1.83]}, "own_bonds_Å": {"Ti1–F2": 2.01}, "bader_charge_e": -0.33, "bader_charges_e": {"Ti1": 1.12, "F2": -0.74, "F3": -0.71}, "work_function_eV": {"clean": 4.54, "with_it": 4.49}, "d_band_centre_of_the_bonded_atoms_when_clean_eV": 1.02, "moment_of_the_cell_μB": {"clean": 2.07, "with_it": 1.5}, "largest_move_of_a_slab_atom_Å": 0.3, "wavenumbers_cm-1": "87i 117 146 155 156 230 270 432 512", "structure_Å": "Ti1 0.00 0.00 1.22; F2 -1.52 1.09 1.95; F3 -0.90 -3.28 1.81; Ti(s) 0.17 -0.08 -1.28; Ti(s) -1.98 1.71 0.09; Ti(s) 2.82 0.85 -0.20; Ti(s) -0.38 -2.87 0.10; Si(s) -2.01 -0.93 -0.21; Si(s) 0.55 2.20 -0.06; Si(s) 1.91 -1.50 0.12"}}, "doubts": ["Some of these results are doubtful; see the notes after them."], "notes_on_the_results": {"doubts": ["TiF2* has no spin in r²SCAN+rVV10, which would make the slab a stronger magnet. Its energy includes rev-vdW-DF2's change with spin less the clean slab's, of -0.02 eV.", "TiF2* had the program's warning on its electronic state: unconfirmed state.", "TiF* has no spin in r²SCAN+rVV10, which would make the slab a stronger magnet. Its energy includes rev-vdW-DF2's change with spin less the clean slab's, of -0.07 eV.", "F* has no spin in r²SCAN+rVV10, which would make the slab a stronger magnet. Its energy includes rev-vdW-DF2's change with spin less the clean slab's, of -0.04 eV.", "F* had the program's warning on its electronic state: changed order, unconfirmed state.", "The top has no spin in r²SCAN+rVV10, which would make the slab a stronger magnet. Its energy includes rev-vdW-DF2's change with spin less the clean slab's, of -0.03 eV.", "The top had the program's warning on its electronic state: unconfirmed state."]}, "run_times": ["a search for a fragment's poses with the learned potential PET-MAD (93 atoms): 398 s on 16 vCPUs (AMD EPYC).", "a search for a step's saddles with the learned potential PET-MAD (93 atoms): 580 s on 16 vCPUs (Intel Xeon).", "rev-vdW-DF2 search for a saddle and its ends in our DFT code, with the learned potential PET-MAD choosing the steps, 2 runs (93 atoms): 1,930 to 2,442 s each on 16 vCPUs (AMD EPYC).", "rev-vdW-DF2 relaxation of a slab in our DFT code (90 atoms): 360 s on 16 vCPUs (AMD EPYC).", "rev-vdW-DF2 single point on a slab in our DFT code, with a search for lower electronic states, 5 runs (90 to 93 atoms): 38 to 9,352 s each on 16 vCPUs (AMD EPYC, Intel Xeon).", "r²SCAN+rVV10 single point on a slab in our DFT code, with a search for lower electronic states, 2 runs (90 to 93 atoms): 175 to 334 s each on 16 vCPUs (AMD EPYC, Intel Xeon).", "optB88-vdW single point on a slab in our DFT code, with a search for lower electronic states, 2 runs (90 to 93 atoms): 889 to 2,014 s each on 16 vCPUs (AMD EPYC).", "RPBE single point on a slab in our DFT code, with a search for lower electronic states, 2 runs (90 to 93 atoms): 438 to 1,175 s each on 16 vCPUs (AMD EPYC).", "searches for saddles and their ends with a learned potential, and not DFT (93 atoms): 27 s on one shared H100.", "rev-vdW-DF2 force constants of an adsorbate by finite differences in our DFT code (93 atoms): 1,393 s on 16 vCPUs (AMD EPYC)."]}